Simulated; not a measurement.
{"formula": "Fr3KF4", "space_group": "Cmmm", "property": "electric field gradients and quadrupole couplings", "method": {"name": "r²SCAN", "program": "dft", "known_error": "In our tests on 74 crystals, 83 quadrupole couplings of various elements lay typically 10% from the measured ones, and within 25% four times in five, though small ones can be far off."}, "notes": ["The gradients are for atoms at rest. Vzz is the tensor's principal value of largest size. A coupling is the size of eQVzz/h, for the isotope's tabulated quadrupole moment Q (Stone, IAEA, INDC(NDS)-0833, 2021). A site's number counts its element's sites in the structure's order.", "We haven't compared a gradient at Fr1 and Fr2 with measurement, so the known error doesn't cover it.", "The values leave out spin–orbit coupling.", "The remaining notes are on the crystal's structure and ground state.", "Nearly all the compounds of Fr from which the hull is built are copies of like elements' compounds, so a missing competing phase is likelier than usual.", "The gap of a halide in r²SCAN is typically 25 to 35% too narrow, by our tests.", "With spin–orbit coupling a gap in r²SCAN is usually too narrow, so it needn't be nearer the real one than the gap without."], "caution": "Some of these results are doubtful; see the notes after them.", "values": {"sites": {"Fr1": {"Vzz_1e21_V_per_m2": -9.79, "asymmetry": 0.28}, "Fr2": {"Vzz_1e21_V_per_m2": -16.7, "asymmetry": 0.94}, "K": {"Vzz_1e21_V_per_m2": 1.07, "asymmetry": 0.24, "Vzz_axis": "along a", "isotope": "39K", "quadrupole_coupling_size_MHz": 1.56, "highest_NQR_line_MHz": 0.786}, "F1": {"Vzz_1e21_V_per_m2": -1.43, "asymmetry": 0.13}, "F2": {"Vzz_1e21_V_per_m2": 1.42, "asymmetry": 0.07}}}, "structure": {"cell": {"a": 8.47, "b": 11.947, "c": 4.231}, "sites": [["Fr", "2a", 0, 0, 0], ["Fr", "4f", 0.25, 0.25, 0.5], ["K", "2b", 0.5, 0, 0], ["F", "4h", 0.2705, 0, 0.5], ["F", "4i", 0, 0.2665, 0]], "relaxed_in": "r²SCAN", "starting_structure": "a guess, made by putting other elements into another crystal's structure, with its cell estimated from like compounds, by learned potentials and a fit to DFT's volumes"}, "ground_state": {"method": "r²SCAN", "program": "dft", "energy_above_hull_meV_per_atom": 36, "magnetic_order": "none"}, "notes_on_the_results": {"notes": ["Where the asymmetry is near 1, Vzz's sign and axis say little."]}, "run_times": {"this_property": ["r²SCAN single point with electric field gradients (8 atoms, 225 k-points): 28 s on 4 vCPUs (Intel Xeon)."]}}